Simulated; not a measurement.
{"material": "amorphous SiO₂/largely crystalline HfO₂ with an oxide layer of 50% Sc and 50% W", "family": "dipole layers between amorphous silica and largely crystalline hafnia", "design": {"dopant": "W", "codopant": "Sc", "share": 50}, "added_cations_1e14_per_cm2": {"Sc": 3.63, "W": 3.63}, "method": "Learned potentials made this structure. NEP89 quenched the two films, and PET-MAD relaxed them, and then, with every mass set to 25 u, melted the middle of the stack at 5000 K, held it at 3200 K for 4.5 ps, cooled it to 1400 K in 9 ps and then to 100 K, and relaxed it. r²SCAN at 500 eV (PAW, Γ point, dipole correction) then relaxed it for up to 12 steps, towards 0.12 eV/Å. Atoms tagged 0 stayed where the potentials put them, and those tagged 2 moved as one body. The undoped stacks' and crystalline oxides' values were calculated beforehand in the DFT code, with the same PAW files. A threshold shift is the vacuum step of a blank, which is the same stack with a layer of HfO₂, less this stack's.", "check_against_measurements": "This method missed its check: for six elements, differences between mean shifts were 0.32 V off, where 0.25 was allowed and predicting no change gives 0.44. That supports a large change's direction, and not its size. The other quantities are unchecked. Measured with Sc alone, in other stacks: −0.05 V for a whole film of its oxide, with fixed charge taken out (Adachi et al., ECS Transactions 11(4), 157, 2007). No measured shift was compared for W.", "limits": "There is no silicon channel, gate metal or fixed charge, and the layer was put at the interface by hand. The potentials have no explicit long-range electrostatics. PET-MAD's energies favour large dipoles more than r²SCAN's do, so it probably exaggerates differences between layers. The slab's free faces can set its gap. The melt's height is fixed by an assumed volume for each oxide, which the added thickness mostly repeats.", "note": "This is one small glass. Its step scatters from glass to glass by 0.6 to 1.2 V, depending on the layer, so only the mean of many is a prediction. A state's shares are as the DFT code divides it among the atoms, and another division would give other shares.", "zero_of_the_shifts": "The blank only adds HfO₂ to HfO₂, which should shift nothing, yet its vacuum step lies 0.26 ± 0.05 V from that of the stack with no layer, for an unknown cause. So the zero of these shifts is unsure by about that much, and those from the blank were mostly more negative than the measured ones. This layer's mean shift is negative from the blank and positive from the stack with no layer, so the calculation doesn't show which way it moves a threshold.", "threshold_shift_of_all_cells_V": {"mean": -0.121, "standard_error": 0.074, "cells": 128, "mean_from_the_stack_with_no_layer": 0.144}, "r2SCAN": {"vacuum_step_hafnia_less_silica_eV": -3.363, "slab_gap_eV": 1.521, "highest_filled_state_shares": {"O": 0.96, "Si": 0.04, "Hf": 0.0, "W": 0.0, "Sc": 0.0}, "lowest_empty_state_shares": {"O": 0.38, "Si": 0.0, "Hf": 0.05, "W": 0.57, "Sc": 0.01}, "threshold_shift_V": 2.595, "largest_force_left_eV_per_angstrom": 0.116, "dopants": {"Sc": {"effective_coordination_number": 5.03, "oxygen_bond_angstrom": 2.071, "share_of_its_oxygens_on_Si": 0.29, "share_of_its_oxygens_on_Hf": 0.62}, "W": {"effective_coordination_number": 4.31, "oxygen_bond_angstrom": 1.825, "share_of_its_oxygens_on_Si": 0.16, "share_of_its_oxygens_on_Hf": 0.63}}, "Si_O_Si_bridges": 45, "oxygens_on_one_Si": 7, "O_O_bonds": 0}, "structure_from_the_learned_potentials": {"cell_angstrom": [10.5, 10.5, 30.0], "elements": "O Si Si O O Si Si O O Si O O O O O O Si Si O O O O O Si O O O O O Si O O Si Si Si O O O O O Si O Si O O Si O Si O O O O O O Si Si Si O Si O Si O O O O O Si Si Si O O O O O Hf O O O O O Hf O Hf O Hf O O O O Hf O O O O O Hf O Hf Hf O Hf O O Hf Hf O O O O Hf O O Hf O O Hf Hf O Hf Hf O Hf Hf O O O Hf O O O O Hf O Hf O O Hf Hf O O O O O O O W O Sc W W Sc O O O O O W O Sc O O O O O O O O Sc O O", "tags": "10001001011011011111001100001111101001110010110010011001110010110010011122221221212122121122222112222121121211221221121211111121211221122211111111111111111111111111111111", "positions_angstrom": [[0.795, 3.992, 10.589], [0.858, 0.258, 6.724], [0.683, 7.931, 6.376], [0.767, 7.976, 8.006], [6.794, 1.474, 13.424], [5.648, 7.048, 6.631], [1.409, 3.101, 6.789], [4.48, 6.12, 12.827], [6.904, 7.275, 5.578], [2.886, 1.746, 12.248], [0.078, 10.245, 12.01], [8.52, 2.298, 8.252], [4.431, 2.188, 12.416], [8.169, 6.992, 15.708], [2.857, 6.079, 8.096], [2.62, 0.182, 12.558], [0.766, 5.442, 11.274], [5.875, 1.492, 12.055], [9.762, 5.995, 11.492], [1.856, 9.074, 10.444], [10.346, 3.455, 6.531], [1.143, 9.414, 5.842], [1.94, 2.642, 13.24], [9.345, 10.365, 10.904], [4.306, 6.373, 5.975], [8.108, 4.556, 7.03], [7.948, 8.412, 7.663], [8.141, 2.042, 5.778], [5.505, 10.438, 11.824], [7.932, 2.64, 9.872], [6.943, 5.652, 11.618], [1.894, 6.349, 10.518], [5.518, 6.465, 11.626], [8.178, 8.204, 6.042], [6.517, 9.344, 11.232], [1.36, 10.481, 8.247], [1.685, 6.778, 5.848], [2.391, 1.917, 10.715], [6.343, 9.367, 9.636], [1.716, 8.42, 13.17], [8.206, 0.493, 6.332], [6.148, 6.028, 7.779], [6.532, 1.173, 14.979], [6.993, 0.261, 7.427], [1.469, 5.244, 12.777], [1.564, 9.589, 11.974], [1.627, 2.932, 8.376], [8.802, 3.104, 6.855], [9.905, 9.436, 9.68], [5.395, 8.51, 7.36], [6.852, 3.969, 9.281], [8.957, 1.329, 10.451], [4.605, 6.432, 10.244], [9.749, 0.4, 6.846], [2.838, 5.842, 6.502], [2.033, 3.232, 9.874], [8.357, 5.332, 10.837], [8.069, 9.606, 11.595], [6.639, 9.308, 8.095], [1.596, 1.596, 6.156], [1.397, 3.993, 13.902], [2.412, 4.269, 6.216], [6.0, 7.979, 11.865], [6.609, 2.057, 10.768], [9.667, 7.594, 5.853], [8.064, 9.692, 5.337], [3.223, 5.82, 9.663], [0.899, 9.18, 9.097], [7.376, 5.182, 8.347], [8.334, 6.041, 9.356], [9.898, 1.361, 17.056], [3.315, 4.22, 9.9], [4.601, 6.58, 22.852], [4.271, 8.33, 24.662], [3.122, 10.08, 24.236], [7.08, 4.83, 24.616], [8.504, 4.998, 20.305], [9.524, 8.333, 24.66], [7.122, 10.084, 22.657], [0.747, 2.982, 19.042], [0.459, 1.33, 23.13], [0.345, 6.593, 19.124], [5.715, 4.83, 23.138], [8.528, 8.37, 20.676], [3.125, 3.08, 24.234], [1.828, 4.836, 24.612], [5.836, 8.15, 17.13], [7.128, 6.574, 22.655], [6.108, 3.227, 19.007], [7.438, 10.072, 20.584], [4.598, 3.08, 22.843], [4.597, 10.083, 22.852], [9.85, 6.584, 22.847], [1.826, 1.33, 24.602], [9.523, 4.836, 24.663], [2.053, 9.993, 20.537], [3.568, 3.016, 19.242], [8.378, 6.581, 24.24], [5.713, 1.333, 23.141], [9.521, 1.326, 24.658], [8.377, 3.082, 24.245], [6.01, 10.116, 19.19], [1.873, 3.084, 22.65], [2.09, 3.044, 20.586], [4.601, 4.783, 19.291], [7.129, 3.081, 22.658], [10.089, 10.244, 14.936], [9.849, 3.084, 22.854], [0.746, 1.348, 21.004], [10.012, 1.312, 19.282], [9.843, 10.081, 22.842], [7.082, 8.33, 24.608], [10.089, 4.669, 18.941], [1.873, 10.078, 22.649], [1.877, 6.58, 22.65], [7.426, 3.137, 20.567], [7.288, 6.643, 20.546], [4.268, 1.335, 24.662], [4.869, 8.48, 19.105], [3.125, 6.58, 24.238], [3.241, 4.973, 20.74], [4.777, 1.369, 19.377], [1.901, 6.561, 20.464], [3.26, 1.092, 20.716], [0.736, 4.767, 20.919], [0.705, 10.116, 19.089], [0.464, 4.835, 23.135], [8.152, 7.189, 18.541], [1.83, 8.332, 24.607], [0.854, 6.921, 15.195], [0.771, 8.318, 21.007], [8.376, 10.08, 24.238], [7.079, 1.335, 24.617], [1.041, 8.842, 15.126], [5.953, 8.35, 20.962], [4.27, 4.826, 24.657], [0.463, 8.334, 23.132], [5.711, 8.332, 23.138], [3.227, 8.283, 20.281], [6.054, 1.454, 20.994], [6.015, 4.811, 20.996], [8.573, 1.262, 20.738], [3.053, 6.258, 18.494], [2.565, 1.679, 16.33], [3.495, 6.812, 15.756], [9.183, 10.346, 16.528], [8.676, 2.914, 18.882], [2.878, 6.524, 13.774], [3.746, 0.476, 16.52], [7.083, 6.849, 17.095], [7.355, 3.501, 17.324], [4.006, 4.323, 17.169], [2.526, 4.664, 14.898], [1.02, 5.01, 17.139], [10.17, 8.794, 16.93], [5.727, 6.576, 19.16], [2.775, 5.484, 16.736], [7.524, 10.485, 15.718], [9.99, 5.565, 15.717], [6.979, 2.475, 15.788], [10.45, 4.051, 14.565], [8.665, 10.174, 18.532], [4.995, 0.55, 15.094], [2.711, 9.489, 15.91], [5.049, 1.447, 17.401], [6.312, 5.25, 16.947], [3.605, 10.148, 18.375], [9.952, 8.424, 19.16], [8.902, 4.883, 17.269], [8.699, 3.763, 10.851]]}, "structure_after_r2SCAN": {"cell_angstrom": [10.5, 10.5, 30.0], "elements": "O Si Si O O Si Si O O Si O O O O O O Si Si O O O O O Si O O O O O Si O O Si Si Si O O O O O Si O Si O O Si O Si O O O O O O Si Si Si O Si O Si O O O O O Si Si Si O O O O O Hf O O O O O Hf O Hf O Hf O O O O Hf O O O O O Hf O Hf Hf O Hf O O Hf Hf O O O O Hf O O Hf O O Hf Hf O Hf Hf O Hf Hf O O O Hf O O O O Hf O Hf O O Hf Hf O O O O O O O W O Sc W W Sc O O O O O W O Sc O O O O O O O O Sc O O", "tags": "10001001011011011111001100001111101001110010110010011001110010110010011122221221212122121122222112222121121211221221121211111121211221122211111111111111111111111111111111", "positions_angstrom": [[0.824, 4.022, 10.574], [0.858, 0.258, 6.724], [0.683, 7.931, 6.376], [0.767, 7.976, 8.006], [6.896, 1.639, 13.315], [5.648, 7.048, 6.631], [1.409, 3.101, 6.789], [4.523, 6.097, 12.752], [6.904, 7.275, 5.578], [2.937, 1.81, 12.218], [0.127, 10.281, 12.001], [8.52, 2.298, 8.252], [4.487, 2.223, 12.372], [8.312, 7.303, 15.51], [2.857, 6.079, 8.096], [2.65, 0.254, 12.562], [0.79, 5.476, 11.236], [5.92, 1.521, 11.989], [9.784, 6.004, 11.473], [1.904, 9.109, 10.418], [10.346, 3.455, 6.531], [1.143, 9.414, 5.842], [2.031, 2.73, 13.223], [9.371, 10.377, 10.906], [4.306, 6.373, 5.975], [8.108, 4.556, 7.03], [7.948, 8.412, 7.663], [8.141, 2.042, 5.778], [5.574, 10.448, 11.885], [7.949, 2.639, 9.84], [6.982, 5.662, 11.6], [1.94, 6.387, 10.521], [5.566, 6.477, 11.567], [8.178, 8.204, 6.042], [6.565, 9.355, 11.24], [1.36, 10.481, 8.247], [1.685, 6.778, 5.848], [2.417, 1.946, 10.7], [6.376, 9.391, 9.649], [1.819, 8.492, 13.104], [8.206, 0.493, 6.332], [6.148, 6.028, 7.779], [6.666, 1.336, 14.864], [6.993, 0.261, 7.427], [1.477, 5.309, 12.75], [1.621, 9.662, 11.918], [1.627, 2.932, 8.376], [8.802, 3.104, 6.855], [9.918, 9.411, 9.712], [5.395, 8.51, 7.36], [6.852, 3.969, 9.281], [8.984, 1.333, 10.452], [4.646, 6.467, 10.196], [9.749, 0.4, 6.846], [2.838, 5.842, 6.502], [2.058, 3.259, 9.852], [8.386, 5.326, 10.814], [8.113, 9.609, 11.627], [6.639, 9.308, 8.095], [1.596, 1.596, 6.156], [1.47, 4.069, 13.878], [2.412, 4.269, 6.216], [6.031, 7.986, 11.856], [6.611, 2.002, 10.657], [9.667, 7.594, 5.853], [8.064, 9.692, 5.337], [3.256, 5.844, 9.644], [0.899, 9.18, 9.097], [7.376, 5.182, 8.347], [8.36, 6.028, 9.338], [10.004, 1.663, 16.896], [3.338, 4.248, 9.913], [4.781, 6.898, 22.652], [4.451, 8.647, 24.463], [3.302, 10.398, 24.037], [7.259, 5.148, 24.416], [8.657, 5.312, 20.139], [9.704, 8.65, 24.46], [7.302, 10.401, 22.457], [0.908, 3.277, 18.859], [0.638, 1.648, 22.93], [0.489, 6.905, 18.961], [5.895, 5.147, 22.938], [8.692, 8.677, 20.524], [3.305, 3.397, 24.034], [2.007, 5.153, 24.413], [5.98, 8.428, 16.944], [7.308, 6.892, 22.455], [6.266, 3.529, 18.806], [7.61, 10.388, 20.358], [4.778, 3.398, 22.644], [4.777, 10.4, 22.652], [10.029, 6.901, 22.647], [2.006, 1.648, 24.403], [9.703, 5.153, 24.463], [2.235, 10.297, 20.31], [3.743, 3.329, 19.121], [8.558, 6.898, 24.04], [5.893, 1.65, 22.941], [9.701, 1.644, 24.458], [8.556, 3.399, 24.045], [6.158, 10.431, 18.974], [2.053, 3.402, 22.45], [2.237, 3.356, 20.399], [4.755, 5.099, 19.113], [7.308, 3.398, 22.458], [10.328, 10.527, 14.82], [10.029, 3.402, 22.654], [0.907, 1.654, 20.814], [10.162, 1.62, 19.105], [10.022, 10.398, 22.642], [7.262, 8.648, 24.408], [10.257, 4.974, 18.754], [2.053, 10.395, 22.45], [2.057, 6.897, 22.45], [7.584, 3.453, 20.366], [7.466, 6.962, 20.344], [4.447, 1.652, 24.462], [5.033, 8.777, 18.908], [3.305, 6.897, 24.038], [3.397, 5.302, 20.564], [4.908, 1.663, 19.213], [2.072, 6.883, 20.256], [3.419, 1.402, 20.568], [0.894, 5.073, 20.727], [0.868, 10.439, 18.888], [0.644, 5.152, 22.936], [8.291, 7.513, 18.368], [2.01, 8.65, 24.407], [0.994, 7.11, 15.147], [0.943, 8.65, 20.806], [8.556, 10.397, 24.039], [7.259, 1.652, 24.418], [1.207, 9.027, 15.033], [6.123, 8.673, 20.754], [4.449, 5.144, 24.457], [0.642, 8.651, 22.932], [5.891, 8.649, 22.938], [3.4, 8.573, 20.103], [6.219, 1.761, 20.801], [6.168, 5.109, 20.807], [8.733, 1.584, 20.569], [3.184, 6.57, 18.314], [2.627, 1.854, 16.014], [3.619, 7.005, 15.543], [9.363, 10.621, 16.346], [8.838, 3.238, 18.704], [2.925, 6.63, 13.599], [3.837, 0.711, 16.356], [7.247, 7.139, 16.901], [7.495, 3.798, 17.14], [4.15, 4.608, 17.035], [2.598, 4.804, 14.835], [1.129, 5.276, 17.035], [10.299, 9.056, 16.797], [5.888, 6.874, 18.981], [2.891, 5.73, 16.572], [7.695, 10.666, 15.56], [10.098, 5.773, 15.547], [7.07, 2.628, 15.709], [10.542, 4.13, 14.581], [8.825, 10.474, 18.416], [5.146, 0.675, 15.006], [2.842, 9.641, 15.891], [5.018, 1.805, 17.232], [6.46, 5.544, 16.754], [3.713, 10.452, 18.276], [10.108, 8.735, 18.996], [9.006, 5.232, 17.125], [8.708, 3.752, 10.846]]}, "run_times": ["melt and quench of 2 cells with the learned potential PET-MAD, 64 runs (170 atoms): 4,254 to 5,451 s each on 4 vCPUs (AMD EPYC).", "r²SCAN relaxation, 128 runs (170 atoms): 150 to 1,060 s each on 16 vCPUs (AMD EPYC, Intel Xeon).", "HSE06 single point, 4 runs (170 atoms): 448 to 1,343 s each on 16 vCPUs (AMD EPYC, Intel Xeon)."]}